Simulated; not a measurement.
{"formula": "LaY14Sc", "space_group": "P4/mmm", "property": "Bader charges", "method": {"name": "r²SCAN, with Bader's analysis of the density", "program": "our DFT code", "known_error": "In our tests on over 100 crystals, our DFT code's and VASP's mean charges of an element differed by 0.01 e in the median, and by about 0.3 e at most, in perchlorates, where our DFT code's match a calculation with all the electrons."}, "notes": ["A Bader charge is not an oxidation state: in a salt it's usually smaller, and in an alloy it also counts how the atoms share the space.", "Our own script averages the atoms' charges, and gives any maximum of the density on a bond between two like atoms of a non-metal or metalloid to those atoms.", "The remaining notes are on the crystal's structure and ground state.", "r²SCAN can give a metal moments that are too large, or that the real one lacks, and can choose the wrong order."], "caution": "Some of these results are doubtful; see the notes after them.", "structure": {"cell": {"a": 7.24, "c": 10.154}, "sites": [["La", "1a", 0, 0, 0], ["Y", "1b", 0, 0, 0.5], ["Y", "1d", 0.5, 0.5, 0.5], ["Y", "2e", 0, 0.5, 0.5], ["Y", "2f", 0, 0.5, 0], ["Y", "8r", 0.2536, 0.2536, 0.2477], ["Sc", "1c", 0.5, 0.5, 0]], "relaxed_in": "r²SCAN", "starting_structure": "a calculated one from the Alexandria database"}, "values": {"mean_charges_e": null}, "ground_state": {"method": "r²SCAN", "program": "our DFT code", "energy_above_hull_meV_per_atom": 84, "magnetic_order": "ferrimagnetic"}, "notes_on_the_results": {"notes": ["A run for this analysis departs from the ground state's: a moment differs by 0.72 μB. So one of the two isn't converged, or they are in different states. For that reason its figures, which follow, don't count as the crystal's values.", "Bader charges, in e, as each element's mean: Sc −0.85.", "The density has maxima away from the nuclei, whose 1.82 electrons per formula unit belong to no atom.", "Some are so faint that a small change of the density could remove them. La has −0.24 e with them and about −0.38 without and Y has +0.21 e with them and about +0.09 without, so these charges are not settled.", "The atoms' regions have mean volumes, in Å³, of: La 38.0, Y 31.3 and Sc 37.9. They leave out 3% of the cell, where the density is under 0.001 electrons per bohr³ or belongs to no atom."]}, "run_times": {"this_property": ["Our DFT code, r²SCAN single point with Bader charges, 2 runs (16 atoms, 392 k-points, spin-polarised): 4.5 to 4.9 min each on 16 vCPUs (AMD EPYC)."]}}